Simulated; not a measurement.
{"material": "amorphous Dy₀.₉Si₀.₁O₁.₅₅ on SiGe", "family": "amorphous insulators on silicon, germanium and other cubic channels", "design": {"channel": "SiGe", "host": "Dy", "guest": "Si", "share": 0.1, "nitrogen": 0}, "what": "one cell of amorphous Dy₀.₉Si₀.₁O₁.₅₅", "formula": "Dy36O62Si4", "method": "Quenched from the melt with the learned potential PET-MAD, which also gave the vibrations, and relaxed with its cell in r²SCAN (our DFT code). The gap with vibrations is from one snapshot, so its difference from the gap at rest is noisy. A gap is at Γ. It passes over one filled level for every 20 anions, and up to as many empty ones that are spread over fewer than ten atoms. The optical permittivity is from r²SCAN in VASP.", "check_against_measurements": {"summary": "This method failed its check, against internal photoemission from one group on 12 channels and photoemission from seven groups on silicon. Between channels, a change in the insulator's conduction edge over the channel's valence edge was 0.68 eV off (root mean square), where 0.5 was allowed and predicting no change gives 0.70. A change of insulator was 0.69 eV off for electrons, against 0.64, and 0.87 for holes, against 0.92. Without silica, both were about twice as far off as predicting no change. Against internal photoemission, the conduction edges of insulators other than silica lay 0.5 eV too low on silicon, on average, and 0.5 eV too high on germanium. Barriers for holes were 0.7 eV too high on average, and Al₂O₃'s and HfO₂'s on silicon 0.9 to 2.3 eV too high. Nine of the alloy channels weren't compared, SiGe among them. The channel's gap, which the barrier for electrons subtracts, is unchecked, as are the density, the permittivity and the bonds.", "properties": {}}, "known_limit": "Where our DFT code holds a lanthanide's 4f shell in the core, it uses pslibrary's PAW files with an added f projector. That projector was set by agreement with VASP, so a repeat in VASP isn't wholly independent.", "caveats": ["The learned potential treated Dy as Y. DFT has Dy with its 4f shell in the core, so the edges leave out any 4f levels.", "By our own rule, a cell is partly crystallised if its cations' strongest Bragg peak is over half a perfect crystal's. Glassy ones have 0.15 to 0.4 of it, and some lie between.", "The hybrid's gaps of these glasses can miss those of real films by about 2 eV either way. Silica's is 9.9 eV against a measured 8.9 (Afanas'ev and Stesmans, 2000)."], "quench_ps": 13.8, "partly_crystallised": false, "density_g_cm3": 7.453, "optical_permittivity_zz": 3.598, "gap_ev": {"r2scan": 3.86, "hse06": 4.84, "dielectric_dependent_pbe0": 5.821, "dielectric_dependent_pbe0_with_vibrations": 5.604}, "cations": {"Dy": {"anions_around": 6.028, "median_bond_angstrom": 2.273}, "Si": {"anions_around": 4.0, "median_bond_angstrom": 1.639}}, "largest_force_left_ev_angstrom": 0.04, "structure_from_learned_potential": {"lattice_angstrom": [[11.592, 0.0, 0.0], [0.0, 11.592, 0.0], [0.0, 0.0, 11.592]], "sites_fractional": [["O", 0.2178, 0.8743, 0.3405], ["Dy", 0.2618, 0.2276, 0.3987], ["Dy", 0.6343, 0.1642, 0.408], ["Dy", 0.2738, 0.5224, 0.2099], ["O", 0.9224, 0.0832, 0.9913], ["O", 0.8871, 0.3063, 0.775], ["O", 0.6899, 0.0487, 0.0512], ["Dy", 0.815, 0.1792, 0.1182], ["Dy", 0.0487, 0.6589, 0.9601], ["Dy", 0.5348, 0.4182, 0.0781], ["O", 0.2176, 0.9847, 0.0176], ["O", 0.0222, 0.3414, 0.5836], ["Dy", 0.9546, 0.5621, 0.4474], ["Dy", 0.2614, 0.3386, 0.9261], ["O", 0.8756, 0.6009, 0.6113], ["O", 0.1234, 0.352, 0.7832], ["O", 0.7663, 0.5312, 0.4058], ["O", 0.7049, 0.5184, 0.0698], ["Dy", 0.1936, 0.4602, 0.6304], ["O", 0.505, 0.6494, 0.8423], ["Dy", 0.2374, 0.839, 0.1416], ["Dy", 0.708, 0.5258, 0.5841], ["O", 0.0773, 0.8745, 0.5994], ["O", 0.6889, 0.0794, 0.7998], ["O", 0.8848, 0.5825, 0.8955], ["Dy", 0.7798, 0.6893, 0.0469], ["O", 0.5242, 0.2554, 0.764], ["Dy", 0.8715, 0.7212, 0.752], ["O", 0.0803, 0.1171, 0.4699], ["Dy", 0.805, 0.9639, 0.9141], ["O", 0.4532, 0.2292, 0.4018], ["O", 0.0422, 0.1492, 0.7269], ["Dy", 0.3428, 0.6041, 0.9324], ["O", 0.5789, 0.0846, 0.574], ["O", 0.6063, 0.9904, 0.3142], ["O", 0.9537, 0.6466, 0.1314], ["O", 0.9965, 0.1737, 0.2357], ["Dy", 0.0852, 0.0839, 0.9188], ["O", 0.9639, 0.4088, 0.3243], ["O", 0.2276, 0.7444, 0.9786], ["O", 0.8131, 0.1551, 0.5427], ["Si", 0.0128, 0.2882, 0.7157], ["Dy", 0.9332, 0.2391, 0.4142], ["O", 0.6269, 0.3397, 0.5397], ["Si", 0.0175, 0.7268, 0.2275], ["O", 0.1672, 0.218, 0.0283], ["Dy", 0.0747, 0.0099, 0.3029], ["O", 0.3091, 0.0963, 0.7609], ["O", 0.066, 0.7111, 0.7717], ["Dy", 0.7129, 0.2409, 0.6863], ["O", 0.755, 0.8785, 0.5242], ["O", 0.1497, 0.6684, 0.2432], ["Dy", 0.391, 0.9564, 0.3785], ["O", 0.3286, 0.3434, 0.5656], ["O", 0.3987, 0.7994, 0.4884], ["O", 0.1315, 0.9364, 0.8025], ["O", 0.2247, 0.3518, 0.261], ["O", 0.5016, 0.8577, 0.7683], ["O", 0.9008, 0.9862, 0.3703], ["Dy", 0.4246, 0.7055, 0.6467], ["O", 0.4553, 0.0099, 0.9817], ["O", 0.8934, 0.3508, 0.0816], ["O", 0.8438, 0.9159, 0.7312], ["O", 0.2557, 0.0918, 0.2757], ["O", 0.4208, 0.2539, 0.0385], ["Dy", 0.0611, 0.3294, 0.1615], ["Dy", 0.6553, 0.942, 0.6656], ["Dy", 0.908, 0.9862, 0.5613], ["Dy", 0.5642, 0.1581, 0.9306], ["O", 0.6479, 0.8097, 0.9457], ["O", 0.5747, 0.411, 0.2624], ["Dy", 0.5764, 0.9197, 0.1239], ["Dy", 0.7675, 0.8637, 0.3438], ["O", 0.3999, 0.9178, 0.1898], ["Dy", 0.3276, 0.1091, 0.1057], ["O", 0.676, 0.7322, 0.7261], ["Dy", 0.1729, 0.0476, 0.6287], ["O", 0.7698, 0.2453, 0.2972], ["O", 0.9445, 0.7278, 0.3458], ["Dy", 0.4275, 0.1803, 0.621], ["Si", 0.587, 0.7601, 0.831], ["O", 0.3466, 0.5602, 0.3757], ["Dy", 0.3297, 0.9361, 0.8586], ["O", 0.7077, 0.7951, 0.1803], ["O", 0.3151, 0.0706, 0.5146], ["O", 0.4137, 0.5709, 0.1021], ["O", 0.5215, 0.5559, 0.5806], ["O", 0.3205, 0.5552, 0.7306], ["O", 0.9006, 0.8001, 0.9416], ["Dy", 0.4981, 0.4423, 0.7426], ["O", 0.6759, 0.289, 0.0081], ["O", 0.6869, 0.436, 0.7583], ["O", 0.4224, 0.4341, 0.9096], ["Dy", 0.4824, 0.4267, 0.4268], ["Dy", 0.2398, 0.7098, 0.4269], ["Dy", 0.767, 0.4346, 0.247], ["O", 0.1848, 0.4906, 0.0141], ["O", 0.2705, 0.8043, 0.7072], ["Si", 0.1316, 0.821, 0.7198], ["O", 0.1293, 0.5907, 0.5176], ["O", 0.0442, 0.8548, 0.1763], ["Dy", 0.8025, 0.4156, 0.9219]]}, "structure_after_r2scan": {"lattice_angstrom": [[11.587, 0.391, -0.081], [0.391, 11.689, 0.048], [-0.081, 0.048, 11.454]], "sites_fractional": [["O", 0.2138, 0.8791, 0.3378], ["Dy", 0.2772, 0.2418, 0.3918], ["Dy", 0.6369, 0.1627, 0.4075], ["Dy", 0.2679, 0.5331, 0.2046], ["O", 0.9273, 0.0781, 0.9913], ["O", 0.8902, 0.3096, 0.7628], ["O", 0.6966, 0.046, 0.0591], ["Dy", 0.8189, 0.1779, 0.1199], ["Dy", 0.0433, 0.6399, 0.9708], ["Dy", 0.5299, 0.4219, 0.0659], ["O", 0.2229, 0.9829, 0.0153], ["O", 0.0292, 0.336, 0.5721], ["Dy", 0.9466, 0.562, 0.4382], ["Dy", 0.2547, 0.345, 0.9327], ["O", 0.8771, 0.595, 0.6097], ["O", 0.1222, 0.3613, 0.7785], ["O", 0.7596, 0.5181, 0.4086], ["O", 0.6985, 0.5182, 0.0609], ["Dy", 0.1935, 0.4644, 0.6271], ["O", 0.5078, 0.6635, 0.8492], ["Dy", 0.2304, 0.8394, 0.1421], ["Dy", 0.7149, 0.5141, 0.5931], ["O", 0.1315, 0.8431, 0.5994], ["O", 0.6938, 0.0752, 0.8048], ["O", 0.8823, 0.5744, 0.8918], ["Dy", 0.7737, 0.6853, 0.0455], ["O", 0.5237, 0.249, 0.7659], ["Dy", 0.881, 0.7177, 0.75], ["O", 0.0573, 0.0883, 0.4785], ["Dy", 0.813, 0.9596, 0.9208], ["O", 0.459, 0.2432, 0.3946], ["O", 0.0596, 0.1549, 0.7258], ["Dy", 0.3392, 0.6186, 0.9097], ["O", 0.5854, 0.0871, 0.5756], ["O", 0.5996, 0.9938, 0.313], ["O", 0.948, 0.65, 0.1404], ["O", 0.0002, 0.1813, 0.239], ["Dy", 0.0869, 0.0872, 0.9139], ["O", 0.9593, 0.408, 0.3191], ["O", 0.2085, 0.7169, 0.0087], ["O", 0.8124, 0.1532, 0.5432], ["Si", 0.0195, 0.292, 0.7088], ["Dy", 0.93, 0.2411, 0.4139], ["O", 0.6274, 0.338, 0.5423], ["Si", 0.0099, 0.735, 0.2311], ["O", 0.1668, 0.2149, 0.0253], ["Dy", 0.0685, 0.0141, 0.3008], ["O", 0.3138, 0.0895, 0.7543], ["O", 0.0782, 0.7061, 0.783], ["Dy", 0.7118, 0.2355, 0.6905], ["O", 0.7602, 0.8794, 0.5228], ["O", 0.1422, 0.676, 0.2558], ["Dy", 0.3823, 0.9537, 0.3746], ["O", 0.3418, 0.3491, 0.5759], ["O", 0.3821, 0.8069, 0.4988], ["O", 0.1368, 0.9356, 0.7985], ["O", 0.2269, 0.3625, 0.2557], ["O", 0.5083, 0.8683, 0.7627], ["O", 0.8879, 0.9971, 0.3566], ["Dy", 0.4346, 0.7087, 0.6473], ["O", 0.4596, 0.0192, 0.9873], ["O", 0.8882, 0.3476, 0.0808], ["O", 0.8567, 0.9147, 0.7293], ["O", 0.257, 0.0983, 0.2784], ["O", 0.4159, 0.2592, 0.0373], ["Dy", 0.0593, 0.3379, 0.1608], ["Dy", 0.6649, 0.9419, 0.6701], ["Dy", 0.9075, 0.9878, 0.5532], ["Dy", 0.5683, 0.159, 0.9363], ["O", 0.6458, 0.8179, 0.9505], ["O", 0.5708, 0.419, 0.2519], ["Dy", 0.5764, 0.9225, 0.1272], ["Dy", 0.767, 0.8694, 0.3403], ["O", 0.3971, 0.9098, 0.1867], ["Dy", 0.3244, 0.1124, 0.1047], ["O", 0.6849, 0.7341, 0.7344], ["Dy", 0.1775, 0.0349, 0.6223], ["O", 0.7678, 0.2481, 0.2983], ["O", 0.9361, 0.7375, 0.3506], ["Dy", 0.426, 0.1749, 0.6257], ["Si", 0.5902, 0.7673, 0.8339], ["O", 0.3446, 0.5684, 0.3746], ["Dy", 0.3442, 0.9443, 0.862], ["O", 0.7034, 0.7871, 0.1848], ["O", 0.3133, 0.0807, 0.5088], ["O", 0.4018, 0.5669, 0.0866], ["O", 0.5317, 0.5607, 0.5768], ["O", 0.3243, 0.5659, 0.7045], ["O", 0.8949, 0.7874, 0.9418], ["Dy", 0.4859, 0.4314, 0.7219], ["O", 0.6775, 0.2858, 0.0094], ["O", 0.6751, 0.4248, 0.7628], ["O", 0.4052, 0.4399, 0.891], ["Dy", 0.491, 0.4382, 0.4201], ["Dy", 0.2254, 0.7165, 0.4378], ["Dy", 0.7609, 0.433, 0.2409], ["O", 0.1572, 0.4764, 0.0296], ["O", 0.2919, 0.7804, 0.7702], ["Si", 0.1536, 0.8087, 0.7382], ["O", 0.1203, 0.5834, 0.5056], ["O", 0.0323, 0.8611, 0.1785], ["Dy", 0.7989, 0.4151, 0.9183]]}, "run_times": ["r²SCAN and HSE06 on the channel's crystal in our DFT code (8 atoms): 40 s on 16 vCPUs (AMD EPYC).", "melt, quench and vibrations of the glass with PET-MAD, 6 runs (102 atoms): 1,871 to 2,344 s each on 4 vCPUs (AMD EPYC, Intel Xeon).", "r²SCAN relaxation of the glass in our DFT code, 6 runs (102 atoms): 235 to 372 s each on 16 vCPUs (AMD EPYC, Intel Xeon).", "levels of the glass in our DFT code, once with HSE06 and twice with dielectric-dependent PBE0, 6 runs (102 atoms): 291 to 630 s each on 16 vCPUs (AMD EPYC, Intel Xeon).", "melt and quench of the insulator on the channel with PET-MAD, 10 runs (216 atoms): 834 to 1,366 s each on 16 vCPUs (AMD EPYC).", "r²SCAN relaxation of the stack in our DFT code, 10 runs (216 atoms): 158 to 418 s each on 16 vCPUs (AMD EPYC, Intel Xeon)."]}